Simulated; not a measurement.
{"formula": "RbErS2", "space_group": "R-3m", "property": "Seebeck coefficient against doping and temperature", "of": {"carriers": "electrons"}, "method": {"name": "Boltzmann equation at a constant relaxation time, on HSE06's bands without spin–orbit coupling, as our own script fitted them to its levels and r²SCAN's", "program": "Our DFT code and BoltzTraP2 26.3.1", "known_error": "In our only tests with gaps over 1 eV in r²SCAN, on three oxides and TiCoSb, whose gaps reach 2.2 eV, it fell short of all 14 measured coefficients, typically by a third. Those tests were with spin–orbit coupling."}, "notes": ["BoltzTraP2 interpolated the bands from 285 k-points that symmetry leaves distinct, and misses further points near the edges by about 1 meV.", "Each mass is that of one parabolic band with as many electrons and the same conductivity or Seebeck coefficient.", "The values without an axis are for grains of all orientations side by side.", "While one sign of carrier conducts, the coefficient depends on how the relaxation time changes with energy, and not on its length. The second set of values has scattering in proportion to the density of states, which in doped crystals missed measurements by more, nearly always falling short, and sometimes had the wrong sign.", "The highest power factor is sought among the dopings of 10¹⁷ to 10²¹ per cm³ that give the coefficient the carriers' own sign, and leave the Fermi level within 0.5 eV of the gap.", "Doping only moves the Fermi level in the static crystal's bands, which is crude at 10²¹ per cm³. Phonon drag and polarons are left out, and whether the crystal can be so doped or so heated isn't calculated.", "The remaining notes are on the crystal's structure and ground state.", "Er is calculated as trivalent, with its 4f electrons held in the core, so their moment and levels are left out. Its PAW file is pslibrary's, regenerated with an added f projector that was set by agreement with VASP.", "The gap in r²SCAN+rVV10 is usually too narrow, but the 4f levels that are left out, above all Pr's and Tb's, can really lie inside a wide gap, and make the real one narrower still."], "caution": "Some of these results are doubtful; see the notes after them.", "values": {"net_doping_per_cm3": [1e+18, 1e+19, 1e+20, 1e+21], "seebeck_coefficient_microvolt_per_K": {"300 K": [-525, -328, -147, -40], "600 K": [-616, -418, -226, -78], "900 K": [-670, -472, -277, -111]}, "seebeck_coefficient_with_scattering_by_density_of_states_microvolt_per_K": {"300 K": [-475, -280, -110, -21], "600 K": [-566, -368, -180, -45], "900 K": [-618, -420, -227, -69]}, "seebeck_coefficient_by_axis_microvolt_per_K": {"a": {"300 K": [-525, -329, -148, -41], "600 K": [-617, -420, -228, -81], "900 K": [-673, -475, -281, -116]}, "c": {"300 K": [-523, -326, -145, -36], "600 K": [-611, -414, -222, -68], "900 K": [-660, -462, -267, -93]}}, "conductivity_over_relaxation_time_1e18_per_ohm_m_s": {"300 K": [0.055, 0.55, 5.4, 49], "600 K": [0.053, 0.53, 5.3, 49], "900 K": [0.052, 0.52, 5.1, 48]}, "conductivity_over_relaxation_time_by_axis_1e18_per_ohm_m_s": {"a": {"300 K": [0.061, 0.61, 6.1, 56], "600 K": [0.06, 0.6, 5.9, 56], "900 K": [0.058, 0.58, 5.8, 55]}, "c": {"300 K": [0.043, 0.43, 4.2, 36], "600 K": [0.041, 0.41, 4.0, 34], "900 K": [0.038, 0.38, 3.8, 32]}}, "fermi_level_above_the_conduction_band_bottom_eV": {"300 K": [-0.09, -0.03, 0.05, 0.27], "600 K": [-0.24, -0.12, 0.01, 0.26], "900 K": [-0.41, -0.23, -0.04, 0.24]}, "conductivity_mass_in_electron_masses": {"300 K": [0.51, 0.51, 0.52, 0.57], "600 K": [0.53, 0.53, 0.53, 0.58], "900 K": [0.55, 0.55, 0.55, 0.59]}, "seebeck_mass_in_electron_masses": {"300 K": [1.3, 1.3, 1.3, 1.3], "600 K": [1.3, 1.3, 1.3, 1.3], "900 K": [1.3, 1.3, 1.3, 1.4]}, "highest_power_factor_over_relaxation_time_1e10_W_per_m_K2_s": {"300 K": 12, "600 K": 33, "900 K": 60}, "doping_at_that_power_factor_per_cm3": {"300 K": 1e+20, "600 K": 4e+20, "900 K": 7e+20}, "seebeck_coefficient_at_that_power_factor_microvolt_per_K": {"300 K": -130, "600 K": -134, "900 K": -134}, "gap_of_these_bands_eV": 3.22}, "structure": {"cell": {"a": 3.998, "c": 22.811}, "sites": [["Rb", "3a", 0, 0, 0], ["Er", "3b", 0, 0, 0.5], ["S", "6c", 0, 0, 0.2307]], "relaxed_in": "r²SCAN+rVV10", "starting_structure": "a measured one from the Crystallography Open Database"}, "ground_state": {"method": "r²SCAN+rVV10", "program": "our DFT code", "energy_above_hull_meV_per_atom": 0, "magnetic_order_without_4f_moments": "none"}, "notes_on_the_results": {"notes": ["The bands are r²SCAN's, corrected by a fit to HSE06's own levels at 58 k-points. Near the edges the fit misses a point that is left out of it by about 1 meV, on average.", "The bands have a gap of 3.22 eV, against a gap of 2.67 eV in r²SCAN. The 4f electrons of Er are held in the core. That leaves out their moments, which would scatter the carriers, and their levels, which may lie in the gap and trap them.", "Within 0.3 eV of their bottom, the conduction bands have minima at the zone-boundary point k = (0, 0.5, 1) (3 valleys). Here k is in the reciprocal axes of the conventional cell. Valleys with a barrier of under 15 meV between them count as one.", "These bands leave out spin–orbit coupling, which our DFT code can't give with the PAW files that we made to hold 4f in the core. It would change the coefficient wherever it splits or moves a band's edge. In VASP's r²SCAN, the bands have a gap of 2.63 eV with it, and a gap of 2.69 eV without."]}, "run_times": {"this_property": ["Our DFT code, r²SCAN single point, 2 runs (4 atoms): 5 s (100 k-points) and 8 s (400 k-points) on 4 vCPUs (AMD EPYC).", "Our DFT code, r²SCAN single point with band energies, 7 runs (4 atoms, 100 k-points): from 6 s (bands at 10 k-points) to 10 s (bands at 122 k-points) on 4 vCPUs (AMD EPYC), summing to 55 s.", "Gaussian-process model of a hybrid's correction to the bands, 3 runs: 1 to 2 s each on 4 vCPUs (AMD EPYC), summing to 5 s.", "Our DFT code, HSE06 single point with band energies, 2 runs (4 atoms, 50 k-points, light settings): 60 s (bands at 28 k-points) and 63 s (bands at 20 k-points) on 16 vCPUs (AMD EPYC).", "BoltzTraP2, band interpolation and Boltzmann transport (4 atoms, 4 bands, 285 irreducible k-points): 5 s on 4 vCPUs (AMD EPYC).", "BoltzTraP2, band interpolation and search for valleys (4 atoms, 4 bands, 285 irreducible k-points): 4 s on 4 vCPUs (AMD EPYC).", "Together these used 38 vCPU-minutes."]}}